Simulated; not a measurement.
{"formula": "Bi6O8S", "space_group": "R-3", "property": "point defect", "of": {"defect": "O vacancy", "site": ["O", "6c", 0, 0, 0.404]}, "method": {"name": "DD-RSH-CAM supercell at one k-point, with the atoms held where r²SCAN left them after a search in PBEsol, and corrected for its size", "program": "VASP 6.6.1, with our DFT code for the band gap and the permittivities, and pydefect 0.10.1 for the correction", "known_error": "Seven anion vacancies' levels were 0.2 eV from measured ones on average."}, "notes": ["In our tests on nine oxides of Zn, Cd or main-group metals, DD-RSH-CAM's gap was always wider than the measured one, by 0.7 eV on average. So this gap may be too wide, and levels may lie nearer one edge or both than is given.", "The remaining notes are on the crystal's structure and ground state.", "With spin–orbit coupling a gap in r²SCAN is usually too narrow, so it needn't be nearer the real one than the gap without."], "caution": "Some of these results are doubtful; see the notes after them.", "structure": {"cell": {"a": 6.885, "c": 20.487}, "sites": [["Bi", "18f", 0.0004, 0.3203, 0.428], ["O", "6c", 0, 0, 0.404], ["O", "18f", 0.0529, 0.6417, 0.8002], ["S", "3a", 0, 0, 0]], "relaxed_in": "r²SCAN", "starting_structure": "a calculated one from the Alexandria database"}, "values": {"host_band_gap_eV": 3.32, "stable_charges": [2, 0], "further_charges_may_be_stable": true, "transition_levels": [{"charges": "+2/0", "above_valence_band_eV": 2.77, "below_conduction_band_eV": 0.55}]}, "ground_state": {"method": "r²SCAN", "program": "our DFT code", "energy_above_hull_meV_per_atom": 26, "magnetic_order": "none"}, "notes_on_the_results": {"notes": ["The perfect crystal gains by a distortion that a defect or a carrier set off in another calculation, so it is probably unstable at 0 K, and these numbers are for the undistorted form.", "Charges from +2 to 0 were calculated, in a supercell of 60 atoms whose images lie 10.5 Å apart. There, at one mean-value k-point, away from Γ, VASP relaxed seven defect structures with PBEsol, and then, with r²SCAN, the best at each charge that the defect held. A relaxation stops, often at its first step in the second functional, once it is predicted to gain under 4 meV more in the first or 8 meV in the second, and that gain is counted. One that runs out of steps may have up to 50 meV left. The size correction (after Kumagai and Oba) uses a static permittivity of 26 to 36 by axis. Of two sites it is on the one that is lowest at a charge of +2, by 0.48 eV in PBEsol. Its other charges were started only there, and on another site its levels may differ.", "VASP then ran DD-RSH-CAM on three of the defect's structures and on the perfect cell, with the atoms held. Those are the states that were stable in r²SCAN or might become so, and the hybrid hasn't tested any other charge. The valence-band top is the perfect cell's highest level, moved by r²SCAN's step from its k-point to the true top, and the gap of 3.3 eV is DD-RSH-CAM's by our DFT code. These values leave out spin–orbit coupling, which narrows the ground state's gap by 0.24 eV. DD-RSH-CAM's share of exact exchange falls from 100% at short range to 16% at long range, which is the inverse of the crystal's electronic permittivity, and is half way between at 0.4 Å.", "As the Fermi level rises through the gap, the defect's charge goes from +2 to 0. (+2/0) lies 2.77 eV above the valence-band top and 0.55 eV below the conduction-band bottom. It takes more than one electron at once, but there the charge +1 lies 0.08 eV higher, so near that a negative U isn't shown. No negative state was found to be stable in the gap.", "Counting from the valence-band top, the study from r²SCAN's energies, in HSE06's gap of 2.9 eV, has (+2/0) at 2.37 eV. That puts (+2/0) 0.53 eV below HSE06's conduction-band bottom.", "At a charge of +2, its 3 nearest Bi (at first 2.26 Å away) move about 0.3 Å outwards. At a charge of 0, its 3 nearest Bi (at first 2.26 Å away) move by under 0.05 Å on average.", "No run was made at a negative charge, since the search stops where PBEsol shows no level of the defect's own for more electrons, so such a state isn't ruled out.", "The remaining notes are on the crystal's structure and ground state.", "The crystal's relaxation moved far from the starting structure.", "Without spin–orbit coupling, a wide gap in r²SCAN of an oxide of Bi is typically within about 10% of the measured edge of absorption."]}, "run_times": {"this_property": ["Our DFT code, r²SCAN DFPT permittivity and Born charges with their ground state (15 atoms, 4×4×4 k-mesh, further k-points of its own for the field's response): 18 s on 16 vCPUs (AMD EPYC).", "Our DFT code, RPA@r²SCAN dielectric matrix at one q-point with its ground state (15 atoms, 4 k-points, 1,170 empty bands, 150 eV screening cutoff): 18 s on 16 vCPUs (AMD EPYC).", "Our DFT code, DD-RSH-CAM single point (15 atoms, 50 k-points): 44 s on 16 vCPUs (AMD EPYC).", "Our DFT code, DD-RSH-CAM's screened stand-in single point with band energies (15 atoms, 50 k-points, bands at 2 k-points): 50 s on 16 vCPUs (AMD EPYC).", "Our DFT code, r²SCAN single point (15 atoms, 50 k-points): 8 s on 4 vCPUs (AMD EPYC).", "Our DFT code, r²SCAN single point (15 atoms, 196 k-points): 7 s on 16 vCPUs (AMD EPYC).", "Our DFT code, HSE06 single point with band energies (15 atoms, 50 k-points, bands at 2 k-points): 69 s on 16 vCPUs (AMD EPYC).", "Our DFT code, r²SCAN single point with band energies (15 atoms, 81 k-points, bands at 4 k-points): 12 s on 4 vCPUs (AMD EPYC).", "Our DFT code, r²SCAN DFPT Γ-point phonons, permittivity and Born charges with their ground state (15 atoms, 4×4×4 k-mesh, further k-points of its own for the field's response): 47 s on 16 vCPUs (AMD EPYC).", "pydefect, finite-size charge corrections, 9 runs: 2 to 3 s each on 4 vCPUs (AMD EPYC), summing to 25 s.", "Its runs, timed or not, include those on the perfect crystal, and the semilocal search for the defect's structures."]}}